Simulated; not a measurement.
{"material": "amorphous Si₇₆Na₂₄ oxide", "family": "silicate glasses and oxynitrides", "design": {"base": "Si", "second": "Na", "second_percent": 24, "third": null, "third_percent": 0, "fourth": null, "fourth_percent": 0, "nitrogen": 0}, "nominal_atomic_percent": {"Na": 9.09, "O": 62.12, "Si": 28.79}, "method": "One cell of this glass, which learned potentials quenched from the melt and DFT then relaxed. One cell's values scatter about the glass's. Springs kept the hot anions from pairing. So fast a quench leaves more disorder than a real glass has, and the composition may really crystallise or unmix. VASP then calculated the cells in r²SCAN+rVV10 at one k-point, without spin. A cell counts as relaxed if no force is over 0.15 eV/Å. A learned potential proposes how the ions follow a strain or a field, and directions in which it slides are pinned. That can leave one cell's modulus a fifth too high. The moduli are Voigt's averages, an upper bound. Neighbours are counted within 1.32 times the cation's usual distance to its three nearest anions, and their means are over the cations. The mean bond length averages each kind of bond's median. The formation energy is from the elements' crystals and molecules, whose runs had their own cutoff and k-meshes, with no correction. The electrons' responses are plain r²SCAN's. The spectrum is of independent electrons on a finer mesh, with the empty bands raised by HSE06's shift. Tauc's line is fitted where α is 30,000 to 200,000 per cm, and no gap is given where it ends well below the cells' lowest transitions. The index is at 633 nm, from ε∞ in a finite field, with that spectrum's dispersion.", "check_against_measurements": {"summary": "Against measurements on dense films and bulk glasses of oxides and oxynitrides, this method's mean error, and its root-mean-square error in a change, were: density 1% low and 5% (45 cases); Young's modulus 18% low and 21% (29 cases); index 1% high and 3% (34 cases); dielectric constant κ 3% low and 37% (76 cases); Tauc gap 13% low and 23% (31 cases, and 1 with no value). Over amorphous materials of all sorts, they were 1% high and 2% for 50 bond lengths, and 1% high and 13% for 53 coordination numbers. No formation energy or thermal conductivity was compared.", "properties": {"density": {"bar": "met", "least_change_taken_as_resolved": "12%"}, "Young's modulus": {"bar": "missed, with an error in a change of 21% (23% among films), against a bar of 11% and 64% for predicting no change", "least_change_taken_as_resolved": "26%"}, "refractive index": {"bar": "missed, with an error in a change of 4.1% among films, against a bar of 3.5% and 19% for predicting no change", "least_change_taken_as_resolved": "7%"}, "dielectric constant κ": {"bar": "missed, with an error in a change of 37% (45% among films), against a bar of 15% and 90% for predicting no change", "least_change_taken_as_resolved": "45%"}, "Tauc gap": {"bar": "missed, with an error in a change of 23%, against a bar of 9% and 39% for predicting no change", "least_change_taken_as_resolved": "26%"}, "mean bond length": {"bar": "missed, with an error in a change of 2.7% among films, against a bar of 2% and 22% for predicting no change", "least_change_taken_as_resolved": "4%"}, "mean coordination number": {"bar": "missed, with an error in a change of 13% (15% among films), against a bar of 10% and 69% for predicting no change", "least_change_taken_as_resolved": "17%"}}}, "atoms_in_the_cell": {"Na": 10, "O": 63, "Si": 29}, "density_g_per_cm3": 2.468, "youngs_modulus_gpa": 66.636, "mean_coordination": 4.359, "mean_bond_length_angstrom": 1.918, "formation_energy_ev_per_atom": -2.876, "static_dielectric_constant": 5.772, "refractive_index": 1.512, "tauc_gap_ev": 6.305, "bulk_modulus_gpa": 34.916, "shear_modulus_gpa": 28.19, "electronic_dielectric_constant": 2.259, "hse06_gap_between_levels_at_gamma_ev": 5.483, "failures": [], "structure_from_the_learned_potential": {"cubic_cell_side_angstrom": 11.222, "positions_angstrom": {"Na": [[2.043, 0.966, 1.642], [9.878, 6.649, 5.636], [7.706, 9.782, 8.44], [8.427, 2.37, 1.795], [6.252, 3.129, 10.322], [7.503, 10.243, 0.838], [1.315, 2.611, 10.321], [3.311, 5.549, 10.155], [0.022, 3.43, 6.821], [0.743, 9.009, 3.246]], "O": [[0.745, 6.065, 8.411], [9.317, 5.88, 8.472], [0.64, 7.334, 4.765], [3.948, 7.462, 11.033], [8.438, 3.04, 10.792], [3.835, 3.22, 4.433], [2.876, 0.844, 5.202], [0.656, 0.036, 3.11], [10.516, 1.498, 9.963], [6.395, 7.704, 0.985], [10.525, 7.095, 1.874], [5.507, 1.168, 4.892], [9.413, 0.654, 3.988], [4.363, 1.92, 7.351], [5.815, 5.228, 0.267], [7.391, 10.423, 4.834], [2.881, 5.682, 4.921], [0.29, 10.368, 10.413], [0.302, 1.448, 5.393], [2.343, 7.402, 6.821], [9.079, 2.773, 8.168], [10.304, 10.781, 8.158], [4.875, 9.897, 4.524], [1.792, 1.565, 7.567], [6.723, 1.55, 8.362], [1.146, 10.454, 6.495], [5.333, 9.77, 11.2], [1.158, 4.661, 3.066], [1.755, 8.435, 9.214], [4.419, 1.011, 0.306], [10.859, 2.545, 3.101], [1.455, 5.725, 0.743], [7.23, 5.609, 5.231], [1.153, 8.368, 0.584], [10.578, 4.463, 5.07], [11.102, 8.343, 7.405], [2.581, 3.777, 6.67], [2.773, 10.326, 10.857], [4.644, 0.019, 9.15], [5.719, 7.48, 4.081], [8.329, 5.962, 0.805], [6.883, 5.335, 7.852], [10.709, 6.65, 10.57], [6.629, 0.787, 1.871], [3.095, 3.338, 9.252], [8.239, 6.846, 3.264], [8.428, 0.912, 6.456], [2.009, 3.099, 1.058], [10.753, 4.052, 9.651], [3.638, 5.018, 1.922], [9.832, 9.979, 5.753], [5.764, 10.822, 6.892], [6.137, 5.201, 2.87], [4.97, 4.733, 6.217], [8.792, 10.642, 10.298], [5.43, 3.065, 1.496], [4.363, 8.782, 2.184], [7.182, 3.227, 6.354], [3.075, 8.137, 4.337], [7.221, 6.857, 9.849], [9.723, 4.701, 2.567], [4.028, 1.211, 2.802], [7.891, 7.85, 7.439]], "Si": [[10.919, 4.129, 3.582], [10.908, 9.888, 6.966], [10.656, 5.652, 9.308], [10.999, 1.11, 3.831], [4.289, 10.872, 10.675], [9.209, 6.157, 2.14], [2.996, 2.698, 7.834], [6.941, 6.433, 0.138], [5.229, 1.446, 1.682], [10.197, 11.094, 9.776], [1.566, 0.76, 6.15], [7.828, 6.592, 8.35], [4.035, 1.62, 4.369], [7.868, 2.141, 7.321], [9.578, 2.844, 9.752], [0.392, 6.931, 0.662], [1.214, 7.574, 7.947], [6.8, 6.319, 3.843], [2.125, 7.11, 5.191], [6.56, 4.725, 6.406], [5.336, 0.78, 7.924], [5.901, 10.857, 5.257], [4.879, 8.329, 0.694], [5.178, 4.641, 1.688], [4.516, 8.524, 3.763], [3.555, 4.389, 5.529], [1.52, 9.334, 10.541], [2.057, 4.509, 1.723], [8.786, 11.114, 5.249]]}}, "structure_relaxed_by_dft": {"cubic_cell_side_angstrom": 11.136, "positions_angstrom": {"Na": [[2.072, 0.877, 1.558], [9.737, 6.64, 5.68], [7.525, 9.593, 8.58], [8.382, 2.346, 1.802], [6.134, 3.07, 10.221], [7.488, 10.087, 0.973], [1.312, 2.528, 10.231], [3.254, 5.5, 10.07], [0.005, 3.366, 6.794], [0.699, 8.93, 3.194]], "O": [[0.802, 5.996, 8.373], [9.267, 5.811, 8.391], [0.561, 7.275, 4.738], [3.922, 7.421, 10.904], [8.319, 3.052, 10.71], [3.754, 3.198, 4.363], [2.855, 0.817, 5.178], [0.695, 0.033, 3.049], [10.4, 1.469, 9.954], [6.355, 7.652, 0.985], [10.458, 7.078, 1.879], [5.481, 1.19, 4.836], [9.352, 0.565, 3.89], [4.343, 1.948, 7.249], [5.783, 5.187, 0.236], [7.318, 10.29, 4.745], [2.856, 5.672, 4.85], [0.32, 10.292, 10.349], [0.281, 1.405, 5.352], [2.339, 7.384, 6.741], [9.052, 2.726, 8.101], [10.179, 10.696, 8.126], [4.767, 9.865, 4.463], [1.775, 1.554, 7.535], [6.69, 1.524, 8.283], [1.13, 10.344, 6.499], [5.359, 9.696, 11.031], [1.147, 4.614, 3.059], [1.8, 8.383, 9.153], [4.496, 1.04, 0.262], [10.731, 2.531, 3.09], [1.425, 5.653, 0.725], [7.175, 5.619, 5.203], [1.194, 8.312, 0.62], [10.477, 4.441, 5.08], [11.0, 8.247, 7.414], [2.526, 3.771, 6.617], [2.788, 10.284, 10.822], [4.556, 0.04, 9.024], [5.622, 7.462, 4.038], [8.291, 5.932, 0.789], [6.815, 5.304, 7.812], [10.633, 6.659, 10.475], [6.62, 0.739, 1.939], [3.104, 3.318, 9.203], [8.163, 6.874, 3.233], [8.369, 0.903, 6.341], [1.996, 3.028, 1.055], [10.684, 4.017, 9.626], [3.613, 4.974, 1.889], [9.754, 9.855, 5.71], [5.712, 10.727, 6.808], [6.101, 5.19, 2.849], [4.921, 4.687, 6.154], [8.729, 10.476, 10.319], [5.45, 3.039, 1.524], [4.321, 8.788, 2.108], [7.156, 3.22, 6.287], [2.963, 8.106, 4.211], [7.204, 6.877, 9.76], [9.628, 4.688, 2.579], [3.994, 1.17, 2.756], [7.884, 7.8, 7.334]], "Si": [[10.818, 4.106, 3.589], [10.792, 9.783, 6.952], [10.601, 5.61, 9.247], [10.92, 1.081, 3.776], [4.301, 10.815, 10.564], [9.137, 6.145, 2.141], [2.976, 2.697, 7.774], [6.906, 6.394, 0.116], [5.239, 1.423, 1.69], [10.101, 10.98, 9.751], [1.545, 0.729, 6.124], [7.793, 6.552, 8.263], [3.989, 1.601, 4.32], [7.837, 2.117, 7.239], [9.489, 2.825, 9.704], [0.402, 6.891, 0.665], [1.239, 7.515, 7.899], [6.732, 6.326, 3.819], [2.064, 7.076, 5.122], [6.507, 4.703, 6.356], [5.295, 0.788, 7.818], [5.847, 10.777, 5.177], [4.858, 8.288, 0.646], [5.159, 4.61, 1.669], [4.422, 8.501, 3.688], [3.5, 4.369, 5.465], [1.554, 9.27, 10.483], [2.038, 4.445, 1.712], [8.713, 10.976, 5.17]]}}, "run_times": ["melt and quench on the learned potential PET-MAD-S 1.6, 3 runs (102 atoms): 3,401 to 3,826 s each on 4 vCPUs (Intel Xeon).", "r²SCAN+rVV10 relaxation in VASP, 6 runs (96 to 102 atoms): 450 to 2,447 s each on 16 vCPUs (AMD EPYC, Intel Xeon).", "r²SCAN response to a field in VASP, 4 runs (99 to 102 atoms): 634 to 1,390 s each on 16 vCPUs (AMD EPYC, Intel Xeon).", "r²SCAN+rVV10 force constants in VASP, 4 runs (99 to 102 atoms): 796 to 1,262 s each on 16 vCPUs (AMD EPYC, Intel Xeon).", "r²SCAN+rVV10 elastic constants in VASP, 6 runs (96 to 102 atoms): 918 to 3,074 s each on 16 vCPUs (AMD EPYC, Intel Xeon).", "HSE06 levels in VASP, 4 runs (99 to 102 atoms): 138 to 212 s each on 16 vCPUs (AMD EPYC, Intel Xeon).", "r²SCAN optical spectrum in VASP, 4 runs (99 to 102 atoms): 340 to 711 s each on 16 vCPUs (AMD EPYC, Intel Xeon).", "melt and quench on the learned potential PET-MAD-S 1.6 (with VASP's single points, to correct its pressure), 3 runs (96 to 99 atoms): 5,493 to 7,212 s each on 4 vCPUs (AMD EPYC).", "r²SCAN response to a field in VASP (again, by damped steps, as the Born charges had missed their sum rule), 3 runs (99 to 102 atoms): 1,076 to 2,211 s each on 16 vCPUs (AMD EPYC, Intel Xeon)."]}